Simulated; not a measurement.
{"formula": "C6H10N3O11P2Tb", "space_group": "C2/c", "property": "effective masses", "method": {"name": "r²SCAN+rVV10 without spin–orbit coupling or phonons, as the bare bands' conductivity masses, averaged over each edge's carriers at 300 K", "program": "Our DFT code and BoltzTraP2 26.3.1"}, "notes": ["A carrier's mass is the harmonic mean over directions.", "The distance to the next band is the least at one k-point, among the states within 0.1 eV of the edge.", "A density-of-states mass gives the effective density of states at 300 K, and can lie under the conductivity mass where a band isn't parabolic.", "Real 4f levels, which are left out, can lie within the gap, and then take the place of a band edge.", "Values are capped at 50 mₑ. A heavier mass is only rough, and the interpolation's noise can make it far too light.", "Coordinates of k are in the reciprocal axes of the conventional cell.", "The remaining notes are on the crystal's structure and ground state.", "Tb is calculated as trivalent, with its 4f electrons held in the core, so their moment and levels are left out. Its PAW file is pslibrary's, regenerated with an added f projector that was set by agreement with VASP.", "Tb's filled 4f level can really lie above the anions' bands, and narrow the gap greatly.", "The gap in r²SCAN+rVV10 is usually too narrow, unless a real 4f level lies inside it."], "caution": "Some of these results are doubtful; see the notes after them.", "values": {"electron_mass_mₑ": 15, "electron_masses_by_direction_mₑ": {"at 4° from c": 8.2, "at 4° from the normal to the bc plane": 21, "along b": 30}, "electron_density_of_states_mass_mₑ": 8.2, "effective_density_of_conduction_states_at_300_K_per_cm3": 5.9e+20, "conduction_bottom_at": "zone-boundary point k = (1, 0, 0)", "distance_to_the_next_conduction_band_eV": 0.0, "hole_mass_mₑ": 13, "hole_masses_by_direction_mₑ": {"along b": 5.2, "at 17° from the normal to the bc plane": 26, "at 17° from c": "over 50"}, "hole_density_of_states_mass_mₑ": 12, "effective_density_of_valence_states_at_300_K_per_cm3": 1e+21, "valence_top_at": "Γ", "distance_to_the_next_valence_band_eV": 0.0}, "structure": {"cell": {"a": 13.523, "b": 10.637, "c": 9.899, "beta": 107.71}, "sites": [["Tb", "4e", 0, 0.1369, 0.25], ["C", "8f", 0.141, 0.2368, 0.9259], ["C", "8f", 0.1776, 0.2549, 0.6963], ["C", "8f", 0.1821, 0.2361, 0.0841], ["P", "8f", 0.1529, 0.0985, 0.6188], ["O", "4e", 0, 0.5364, 0.25], ["O", "8f", 0.063, 0.3589, 0.3481], ["O", "8f", 0.0768, 0.0323, 0.677], ["O", "8f", 0.1178, 0.2233, 0.15], ["O", "8f", 0.1252, 0.1134, 0.4605], ["O", "8f", 0.2392, 0.4729, 0.3227], ["N", "4e", 0, 0.4209, 0.25], ["N", "8f", 0.2172, 0.2501, 0.8507], ["H", "8f", 0.086, 0.3151, 0.8965], ["H", "8f", 0.0969, 0.1496, 0.8936], ["H", "8f", 0.106, 0.31, 0.6655], ["H", "8f", 0.1833, 0.4345, 0.3528], ["H", "8f", 0.2341, 0.3029, 0.656]], "relaxed_in": "r²SCAN+rVV10", "starting_structure": "a measured one from the Crystallography Open Database"}, "ground_state": {"method": "r²SCAN+rVV10", "program": "our DFT code", "energy_above_hull_meV_per_atom": 304, "magnetic_order_without_4f_moments": "none"}, "notes_on_the_results": {"notes": ["Holes, whose edge lies at Γ: 5.17 mₑ along b, 26.4 at 17° from the normal to the bc plane and 120 at 17° from c, with a harmonic mean of 12.5. Their density-of-states mass, with all bands and valleys, is 11.9 mₑ. At the edge's own wavevector, the next band lies 0.06 eV lower. Among the states within 0.1 eV of the edge, that vertical distance falls to zero."], "on_the_method": {"known_error": "We have no test on bands as narrow as its electrons' and holes', whose masses depend strongly on the functional, and whose real carriers often hop as small polarons."}}, "run_times": {"this_property": ["Our DFT code, r²SCAN+rVV10 single point with band energies, 5 runs (66 atoms, 18 k-points): from 20 s (bands at 28 k-points) to 84 s (bands at 320 k-points) on 16 vCPUs (AMD EPYC), summing to 4.5 min.", "BoltzTraP2, band interpolation and Boltzmann transport (66 atoms, 7 bands, 298 irreducible k-points): 3 s on 4 vCPUs (Intel Xeon).", "Together these used 73 vCPU-minutes."]}}